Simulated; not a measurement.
{"formula": "RaHoAgS3", "space_group": "C2/m", "property": "relaxed structure and formation energy", "method": {"name": "r²SCAN+rVV10", "program": "our DFT code", "known_error": "On compounds with a large volume per atom in our tests, it missed measured formation enthalpies by 0.06 eV per atom and volumes by 1.7% on average."}, "notes": ["DFT took every step of the relaxation. No distortion of lower symmetry was looked for, except any that an order of spins or orbitals brings, so the crystal may be unstable against one.", "The values with spin–orbit coupling rest on a further run, with no atom moved. All the others leave it out.", "The hull is built from a list of measured and predicted phases of these elements, in the same method. Most of those were relaxed by a learned potential and then loosely by DFT, which in a few left the potential's cell as it was.", "A label such as S1 counts that element's sites, in the structure's order.", "Our list of phases has no other structure of this formula, so none was compared.", "Nearly all the compounds of Ra from which the hull is built are copies of like elements' compounds, so a missing competing phase is likelier than usual.", "Ho is calculated as trivalent, with its 4f electrons held in the core, so their moment and levels are left out. Its PAW file is pslibrary's, regenerated with an added f projector that was set by agreement with VASP.", "Holding 4f in the core leaves false steps in formation energy from one lanthanide to the next. The energy above the hull mostly cancels these steps. A frozen 4f shell overstates the lanthanides' contraction. In our r²SCAN tests against measured cells, insulators' volumes were typically 2% too large with Pr or Nd and 1 to 2% too small with Dy to Tm, against 0.5% too large with Y, La or Lu.", "Radium has no stable isotope, so this crystal is radioactive.", "r²SCAN+rVV10 puts Cu's and Ag's filled d levels too high, so such a compound's gap is typically 0.6 to 1.1 eV too narrow, and can close.", "Its values with spin–orbit coupling are our DFT code's without it, plus the changes that VASP finds in r²SCAN, since our DFT code can't add it with our PAW files that hold 4f electrons in the core."], "values": {"formation_energy_eV_per_atom": -1.85, "energy_above_hull_meV_per_atom": 19, "band_gap_eV": 1.34, "gap_is_direct": false, "least_direct_gap_eV": 1.39, "density_g_per_cm3": 6.58, "volume_Å3_per_atom": 25.04, "magnetic_order_without_4f_moments": "none", "formation_energy_with_spin_orbit_eV_per_atom": -1.842, "band_gap_with_spin_orbit_eV": 1.32, "least_direct_gap_with_spin_orbit_eV": 1.37, "dimensions_of_bonding": 3, "is_polar": false, "nearest_neighbours_Å": {"Ag–S": 2.6, "Ho–S": 2.73, "Ra–S": 3.11}, "neighbours": {"Ag": "5 S (4 at 2.60 to 2.69 and 1 at 3.31 Å) [distorted AgS₅ trigonal bipyramid]", "Ra": "7 S at 3.11 to 3.31 Å", "Ho": "6 S (4 at 2.73, 1 at 2.78 and 1 at 2.79 Å) [HoS₆ octahedron, angles 83 to 96°]", "S1": "2 Ag at 2.60 Å (180° apart) and 4 Ra at 3.11 Å", "S2": "4 Ag at 2.69 Å and 2 Ho at 2.79 Å", "S3": "3 Ho (2 at 2.73 and 1 at 2.78 Å), 2 Ra at 3.26 Å and 1 Ag at 3.31 Å", "S4": "1 Ag at 2.68 Å, 2 Ho at 2.73 Å and 3 Ra (1 at 3.27 and 2 at 3.31 Å)"}, "shortest_distances_of_other_pairs_Å": {"Ag–Ag": 3.53, "Ag–Ho": 3.62, "Ag–Ra": 3.93}, "lowest_mixture_of_other_formulas": [{"formula": "RaHo2S4", "space_group": "Pnma", "share_of_atoms": 0.467, "formation_energy_eV_per_atom": -2.47, "structure_is_by_analogy": true}, {"formula": "Ra2HoAg5S6", "space_group": "C2/m", "share_of_atoms": 0.467, "formation_energy_eV_per_atom": -1.209, "structure_is_by_analogy": true}, {"formula": "RaS", "space_group": "Fm-3m", "share_of_atoms": 0.067, "formation_energy_eV_per_atom": -2.289, "structure_is_by_analogy": true}], "energy_above_that_mixture_meV_per_atom": 19}, "structure": {"cell": {"a": 17.529, "b": 4.064, "c": 8.636, "beta": 102.39}, "sites": [["Ag", "4i", 0.0177, 0, 0.7091], ["Ra", "4i", 0.3629, 0, 0.9294], ["Ho", "4i", 0.3373, 0, 0.4224], ["S", "2a", 0, 0, 0], ["S", "2d", 0, 0.5, 0.5], ["S", "4i", 0.1755, 0, 0.373], ["S", "4i", 0.1739, 0, 0.7932]], "relaxed_in": "r²SCAN+rVV10", "before_relaxation": {"source": "a guess, made by putting other elements into another crystal's structure, with its cell estimated from like compounds, by learned potentials and a fit to DFT's volumes", "space_group": "C2/m", "cell": {"a": 17.656, "b": 4.12, "c": 8.731, "beta": 103.11}, "sites": [["Ag", "4i", 0.0226, 0, 0.7119], ["Ra", "4i", 0.365, 0, 0.9294], ["Ho", "4i", 0.3363, 0, 0.4198], ["S", "2a", 0, 0, 0], ["S", "2d", 0, 0.5, 0.5], ["S", "4i", 0.1751, 0, 0.3703], ["S", "4i", 0.177, 0, 0.8015]]}}, "notes_on_the_results": {"notes": ["Through its 5 S, Ag shares edges with 1 Ag, 4 Ra and 4 Ho, and corners with 5 Ag (Ag–S–Ag 98 to 180°), 1 Ra and 1 Ho. Through its 7 S, Ra shares faces with 2 Ra, edges with 4 Ag, 3 Ra and 4 Ho, and corners with 1 Ag, 2 Ra and 4 Ho. Through its 6 S, Ho shares edges with 4 Ag, 4 Ra and 4 Ho, and corners with 1 Ag, 4 Ra and 1 Ho (Ho–S–Ho 180°).", "The formation energy is relative to fcc Ag, bcc Ra, hcp Ho (taken without spin, though weak 5d moments would lower that metal by about 20 meV per atom in r²SCAN with 4f frozen) and orthorhombic S₈.", "The relaxed crystal is itself among the listed phases, one built by analogy with a form of BaTbAgS₃.", "No moments survive from a start with parallel spins.", "The band gap is indirect, from Γ to the zone-boundary point k = (1, 0, 0). The least direct gap lies at the zone-boundary point k = (1, 0, 0). Here k is in the reciprocal axes of the conventional cell.", "In VASP's r²SCAN, the gap with spin–orbit coupling is 1.37 eV, against 1.40 eV without it."]}, "run_times": {"relaxation_and_ground_state": ["Our DFT code, r²SCAN+rVV10 single point (12 atoms, 36 k-points, spin-polarised): 50 s on 4 vCPUs (AMD EPYC).", "Our DFT code, r²SCAN+rVV10 single point (12 atoms, 162 k-points): 16 s on 16 vCPUs (AMD EPYC).", "Our DFT code, r²SCAN+rVV10 relaxation (12 atoms, 36 k-points, 8 steps): 41 s on 16 vCPUs (AMD EPYC).", "Our DFT code, r²SCAN+rVV10 single point with band energies (12 atoms, 36 k-points, bands at 65 k-points): 10 s on 16 vCPUs (AMD EPYC).", "Our DFT code, r²SCAN+rVV10 single point with band energies (12 atoms, 36 k-points, bands at 11 k-points): 18 s on 4 vCPUs (AMD EPYC)."]}}